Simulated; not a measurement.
{"formula": "Al2CS", "space_group": "I-42d", "property": "band gap under pressure", "method": {"name": "r²SCAN, from cells of slightly less and more volume with the shape and atoms relaxed, at 0 K", "program": "dft", "known_error": "In our tests of r²SCAN on nine mostly stiff crystals without moments, the gap's dE/d ln V was on average 1.0 eV from the measured one and its dE/dP 7 meV per GPa, though a soft crystal's error per GPa can be many times that."}, "notes": ["The remaining notes are on the crystal's structure and ground state.", "The gap in r²SCAN is typically 20 to 30% too narrow, by our tests."], "values": {"gap_slope_with_pressure_meV_per_GPa": -9.2, "gap_slope_with_log_volume_eV": 1.12, "least_direct_gap_slope_with_log_volume_eV": 1.12, "hydrostatic_bulk_modulus_GPa": 121}, "structure": {"cell": {"a": 5.015, "c": 9.681}, "sites": [["Al", "8d", 0.1762, 0.25, 0.125], ["C", "4a", 0, 0, 0], ["S", "4b", 0, 0, 0.5]], "relaxed_in": "r²SCAN", "starting_structure": "a calculated one from the Open Quantum Materials Database"}, "ground_state": {"method": "r²SCAN", "program": "dft", "energy_above_hull_meV_per_atom": 0, "band_gap_eV": 2.07, "magnetic_order": "none"}, "notes_on_the_results": {"notes": ["With 2% less and more volume (steps of 0.02 in ln V), and the shape and atoms relaxed, the pressure changes by +2.52 and −2.32 GPa, which is a bulk modulus of 121 GPa. Each 1% of volume changes a by 0.34% and c by 0.32%.", "The r²SCAN gap changes by −23 meV when squeezed and by +22 meV when stretched, so dE/d ln V is 1.12 eV and dE/dP is −9.2 meV per GPa.", "The gap stays direct, so the least direct gap has nearly the same slope."]}, "run_times": {"this_property": ["r²SCAN relaxation in a fixed cell, 5 runs (8 atoms, 400 k-points): from 7 s (1 step) to 24 s (2 steps) on 4 vCPUs (AMD EPYC), summing to 63 s.", "r²SCAN single point with band energies, 3 runs (8 atoms, 75 k-points): from 3 s to 7 s (both of those: bands at 40 k-points) on 4 vCPUs (AMD EPYC), summing to 16 s.", "Together these used 5.3 vCPU-minutes."]}}